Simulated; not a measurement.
{"material": "amorphous Y₁O₁.₀₉N₀.₂₇ on Si", "family": "amorphous insulators on silicon, germanium and other cubic channels", "design": {"channel": "Si", "host": "Y", "guest": null, "share": 0.2, "nitrogen": 0.2}, "what": "one periodic stack of amorphous Y₁O₁.₀₉N₀.₂₇ and Si(001), with two interfaces", "formula": "Y48N16O64Si88", "method": "A stack is periodic, with two abrupt interfaces on Si(001), and has no native oxide, interlayer or hydrogen. No fixed charge is added. The insulator has just enough extra anions to take the electrons of the faces' cut bonds. The insulator was melted and quenched between the faces by the learned potential PET-MAD, with every mass set to 25 u, under restraints that keep the channel whole, its back bonds free of anions, the anions apart and the film unpolarised. Then r²SCAN relaxed it for up to about eight steps at one k-point, with the channel's inner planes held, and lined up the two sides by the potentials at their atoms. The insulator's edges are medians over 5 cells of the glass alone, which PET-MAD quenched and r²SCAN relaxed. They are from PBE0 with 1/ε∞ of exact exchange, in one snapshot of PET-MAD's zero-point and 300 K vibrations. The channel's edges are HSE06's at r²SCAN's lattice, with the valence edge raised as spin–orbit coupling raises r²SCAN's. The code is our DFT code, but for the channel's lattice and spin–orbit shift and the glass's ε∞, which are VASP's. VASP is version 6.6.1, in our patched build r9 for the channel, and its unpatched build for the permittivity. Stacks and cells of the glass are tested by their structures, with limits of our own, and those that fail are left out of the means. A stack fails if no chain of bonds leads through its insulator, if it holds a molecule of N₂, or if it partly crystallised. A cell of the glass fails for either of the last two reasons, and also counts as partly crystallised if neighbouring cations' bond-order vectors q₆ overlap by over 0.5 on average. One with a bond between two anions is also run in r²SCAN on 2×2×2 k-points, and fails unless it has a gap of at least 0.5 eV there. Any that fail several tests are counted under only one. The method's own check against measurements was made without these tests. In 1 of the 8 stacks that count, the potential bends inside the channel as if that had lost electrons to the film.", "check_against_measurements": {"summary": "This method failed its check, against internal photoemission from one group on 12 channels and photoemission from seven groups on silicon. Between channels, a change in the insulator's conduction edge over the channel's valence edge was 0.68 eV off (root mean square), where 0.5 was allowed and predicting no change gives 0.70. A change of insulator was 0.69 eV off for electrons, against 0.64, and 0.87 for holes, against 0.92. Without silica, both were about twice as far off as predicting no change. Against internal photoemission, the conduction edges of insulators other than silica lay 0.5 eV too low on silicon, on average, and 0.5 eV too high on germanium. Barriers for holes were 0.7 eV too high on average, and Al₂O₃'s and HfO₂'s on silicon 0.9 to 2.3 eV too high. Nine of the alloy channels weren't compared, SiGe among them. The channel's gap, which the barrier for electrons subtracts, is unchecked, as are the density, the permittivity and the bonds.", "properties": {}}, "caveats": ["The potential feels no long-range field, and it sets where the ions near the interface end up, and so the interface's dipole. Melting eight pairs again in r²SCAN moved their mean barriers by up to 0.7 eV, and the standard errors leave that out.", "A stack has a gap if r²SCAN gives it over 0.3 eV at its one k-point. The others are averaged in, and the mean is unsound if they are the majority.", "By our own rule, a cell is partly crystallised if its cations' strongest Bragg peak is over half a perfect crystal's. Glassy ones have 0.15 to 0.4 of it, and some lie between.", "The hybrid's gaps of these glasses can miss those of real films by about 2 eV either way. Silica's is 9.9 eV against a measured 8.9 (Afanas'ev and Stesmans, 2000)."], "against_photoemission": "This very pair wasn't compared. In the check's Y₂O₃ on Si, the insulator's conduction edge over the channel's valence edge is 0.13 eV below the median of 2 series of measurements (whose values span 0.4 eV), and the barrier for holes is 0.14 eV below the median of 2 series of measurements (whose values span 0.8 eV). Nitrogen moves the valence edge, and this design may miss by another amount.", "this_stack": {"electron_barrier_ev": 1.29, "hole_barrier_ev": 1.441, "r2scan_gap_at_one_k_point_ev": 1.173}, "mean_of_all_stacks": {"electron_barrier_ev": 1.19, "hole_barrier_ev": 1.541, "percent_with_a_gap": 87.5}, "stacks_in_the_mean": "8 of 10", "partly_crystallised": false, "strongest_bragg_peak_of_the_cations": 0.421, "mean_atom_of_the_channel_faces": {"bonds_to_insulator_anions": 2.0, "bonds_to_insulator_cations": 0.0, "bonds_along_the_face": 0.0, "share_with_under_four_bonds": 0.0}, "largest_force_left_ev_angstrom": 0.09, "quench_ps": 13.8, "structure_from_learned_potential": {"lattice_angstrom": [[10.88, 0.0, 0.0], [0.0, 10.88, 0.0], [0.0, 0.0, 32.74]], "sites_fractional": [["Si", 0.0076, 0.0186, 0.4088], ["Si", 0.2234, 0.2224, 0.4134], ["Si", 0.9806, 0.4683, 0.4188], ["Si", 0.2586, 0.7625, 0.4164], ["Si", 0.4689, 0.9718, 0.4198], ["Si", 0.7703, 0.2829, 0.4168], ["Si", 0.5132, 0.5232, 0.4194], ["Si", 0.74, 0.7247, 0.415], ["Si", 0.1181, 0.3684, 0.374], ["Si", 0.372, 0.1153, 0.3741], ["Si", 0.1235, 0.8728, 0.3729], ["Si", 0.3721, 0.6253, 0.3755], ["Si", 0.62, 0.3788, 0.3749], ["Si", 0.8688, 0.1373, 0.3726], ["Si", 0.6229, 0.8738, 0.378], ["Si", 0.8828, 0.6187, 0.3749], ["Si", 0.9983, 0.2499, 0.3304], ["Si", 0.2477, 0.9975, 0.3313], ["Si", 0.999, 0.7478, 0.3322], ["Si", 0.2482, 0.4976, 0.334], ["Si", 0.4981, 0.2478, 0.3337], ["Si", 0.7462, 0.9994, 0.3342], ["Si", 0.5005, 0.7494, 0.3336], ["Si", 0.7502, 0.4993, 0.3329], ["Si", 0.125, 0.125, 0.2908], ["Si", 0.375, 0.375, 0.2908], ["Si", 0.125, 0.625, 0.2908], ["Si", 0.375, 0.875, 0.2908], ["Si", 0.625, 0.125, 0.2908], ["Si", 0.875, 0.375, 0.2908], ["Si", 0.625, 0.625, 0.2908], ["Si", 0.875, 0.875, 0.2908], ["Si", 0.0, 0.0, 0.2492], ["Si", 0.25, 0.25, 0.2492], ["Si", 0.0, 0.5, 0.2492], ["Si", 0.25, 0.75, 0.2492], ["Si", 0.5, 0.0, 0.2492], ["Si", 0.75, 0.25, 0.2492], ["Si", 0.5, 0.5, 0.2492], ["Si", 0.75, 0.75, 0.2492], ["Si", 0.125, 0.375, 0.2077], ["Si", 0.375, 0.125, 0.2077], ["Si", 0.125, 0.875, 0.2077], ["Si", 0.375, 0.625, 0.2077], ["Si", 0.625, 0.375, 0.2077], ["Si", 0.875, 0.125, 0.2077], ["Si", 0.625, 0.875, 0.2077], ["Si", 0.875, 0.625, 0.2077], ["Si", 0.0, 0.25, 0.1662], ["Si", 0.25, 0.0, 0.1662], ["Si", 0.0, 0.75, 0.1662], ["Si", 0.25, 0.5, 0.1662], ["Si", 0.5, 0.25, 0.1662], ["Si", 0.75, 0.0, 0.1662], ["Si", 0.5, 0.75, 0.1662], ["Si", 0.75, 0.5, 0.1662], ["Si", 0.125, 0.125, 0.1246], ["Si", 0.375, 0.375, 0.1246], ["Si", 0.125, 0.625, 0.1246], ["Si", 0.375, 0.875, 0.1246], ["Si", 0.625, 0.125, 0.1246], ["Si", 0.875, 0.375, 0.1246], ["Si", 0.625, 0.625, 0.1246], ["Si", 0.875, 0.875, 0.1246], ["Si", 0.0032, 0.0017, 0.0821], ["Si", 0.2488, 0.247, 0.0841], ["Si", 0.0026, 0.5002, 0.0808], ["Si", 0.2535, 0.7454, 0.082], ["Si", 0.509, 0.9951, 0.0831], ["Si", 0.7499, 0.2478, 0.0828], ["Si", 0.5014, 0.5029, 0.0812], ["Si", 0.7539, 0.7459, 0.0812], ["Si", 0.1264, 0.3654, 0.0401], ["Si", 0.379, 0.1223, 0.0456], ["Si", 0.1371, 0.8794, 0.0418], ["Si", 0.3773, 0.6254, 0.0364], ["Si", 0.6277, 0.3737, 0.0408], ["Si", 0.8708, 0.1214, 0.0401], ["Si", 0.6365, 0.8754, 0.0388], ["Si", 0.8845, 0.6295, 0.0365], ["Si", 0.9753, 0.2596, 0.9981], ["Si", 0.2814, 0.99, 0.9999], ["Si", 0.9994, 0.7832, 0.9976], ["Si", 0.2769, 0.4629, 0.9995], ["Si", 0.4836, 0.2557, 0.0033], ["Si", 0.7854, 0.9761, 0.9935], ["Si", 0.4864, 0.7792, 0.9975], ["Si", 0.7725, 0.478, 0.9993], ["Y", 0.7976, 0.5277, 0.7198], ["O", 0.2469, 0.6232, 0.8674], ["O", 0.8126, 0.3303, 0.6985], ["Y", 0.8658, 0.7615, 0.8434], ["O", 0.7862, 0.2132, 0.6136], ["O", 0.845, 0.4537, 0.7806], ["N", 0.9618, 0.5233, 0.6218], ["O", 0.2838, 0.2872, 0.4536], ["O", 0.6615, 0.2678, 0.7845], ["Y", 0.7685, 0.0451, 0.4865], ["O", 0.1531, 0.1257, 0.8819], ["O", 0.2688, 0.9396, 0.6389], ["Y", 0.0545, 0.9703, 0.9289], ["Y", 0.3457, 0.1219, 0.8421], ["Y", 0.2567, 0.4888, 0.4845], ["Y", 0.7293, 0.1237, 0.6711], ["O", 0.3437, 0.2696, 0.7985], ["N", 0.9269, 0.1456, 0.5193], ["O", 0.3352, 0.5274, 0.624], ["Y", 0.5594, 0.8404, 0.8101], ["Y", 0.1275, 0.0533, 0.6774], ["Y", 0.5636, 0.9566, 0.9235], ["Y", 0.2444, 0.2227, 0.5759], ["N", 0.5257, 0.0932, 0.8756], ["O", 0.4591, 0.8586, 0.6956], ["O", 0.5131, 0.5186, 0.7987], ["Y", 0.9431, 0.3633, 0.5104], ["O", 0.0463, 0.2819, 0.8003], ["O", 0.0554, 0.457, 0.7158], ["O", 0.7236, 0.5056, 0.9529], ["O", 0.9976, 0.935, 0.6201], ["O", 0.1426, 0.38, 0.5363], ["N", 0.4258, 0.2169, 0.6097], ["Y", 0.1007, 0.6394, 0.7379], ["O", 0.2226, 0.0547, 0.9598], ["O", 0.4904, 0.2248, 0.5236], ["N", 0.8692, 0.0615, 0.7946], ["Y", 0.1203, 0.6032, 0.9149], ["O", 0.7461, 0.392, 0.5353], ["Y", 0.8886, 0.248, 0.7594], ["O", 0.2877, 0.5881, 0.539], ["N", 0.0884, 0.2019, 0.6213], ["O", 0.0859, 0.7518, 0.9573], ["O", 0.3941, 0.8965, 0.982], ["O", 0.8002, 0.7379, 0.4611], ["O", 0.0472, 0.8578, 0.5254], ["O", 0.7293, 0.2896, 0.8718], ["Y", 0.1537, 0.5312, 0.5895], ["O", 0.5297, 0.1849, 0.9629], ["Y", 0.3305, 0.7438, 0.6515], ["Y", 0.6394, 0.6296, 0.9065], ["O", 0.2782, 0.6913, 0.7135], ["Y", 0.44, 0.0497, 0.6548], ["N", 0.0312, 0.8789, 0.8688], ["Y", 0.4826, 0.2239, 0.7495], ["N", 0.6271, 0.9729, 0.6367], ["O", 0.0416, 0.2008, 0.714], ["O", 0.2233, 0.9821, 0.8064], ["Y", 0.0504, 0.0721, 0.8277], ["O", 0.0521, 0.4199, 0.8903], ["O", 0.6424, 0.6499, 0.5457], ["N", 0.4794, 0.4734, 0.4672], ["Y", 0.1835, 0.7836, 0.8298], ["Y", 0.9017, 0.8872, 0.7525], ["O", 0.3791, 0.3561, 0.9851], ["O", 0.3623, 0.8657, 0.4299], ["Y", 0.7039, 0.5546, 0.4929], ["O", 0.3813, 0.77, 0.7903], ["Y", 0.0154, 0.4823, 0.82], ["Y", 0.0894, 0.0379, 0.497], ["Y", 0.6176, 0.2646, 0.5757], ["Y", 0.3569, 0.4637, 0.8374], ["Y", 0.6468, 0.8432, 0.5852], ["N", 0.8622, 0.3879, 0.4407], ["N", 0.9082, 0.8937, 0.9774], ["O", 0.1931, 0.6986, 0.4555], ["O", 0.5554, 0.1968, 0.6878], ["O", 0.2121, 0.4812, 0.955], ["N", 0.2459, 0.0444, 0.5415], ["Y", 0.6846, 0.1182, 0.826], ["Y", 0.3083, 0.9054, 0.7434], ["O", 0.0077, 0.2084, 0.9522], ["O", 0.7891, 0.9569, 0.7049], ["O", 0.3107, 0.0917, 0.7125], ["O", 0.5178, 0.0303, 0.79], ["O", 0.056, 0.5039, 0.4613], ["Y", 0.8577, 0.3953, 0.9098], ["Y", 0.1868, 0.2732, 0.9233], ["O", 0.5474, 0.7464, 0.9535], ["O", 0.7623, 0.7237, 0.6248], ["O", 0.7223, 0.0241, 0.9516], ["O", 0.5419, 0.4786, 0.8791], ["Y", 0.7818, 0.5385, 0.5876], ["N", 0.0191, 0.6959, 0.7997], ["Y", 0.4967, 0.2567, 0.4602], ["O", 0.6323, 0.6204, 0.427], ["Y", 0.6829, 0.4425, 0.8236], ["O", 0.462, 0.7656, 0.5982], ["O", 0.3466, 0.3034, 0.8835], ["O", 0.9124, 0.6957, 0.7077], ["Y", 0.4618, 0.5844, 0.5721], ["O", 0.1197, 0.1141, 0.4295], ["O", 0.637, 0.8154, 0.8737], ["Y", 0.9578, 0.7309, 0.6433], ["Y", 0.9342, 0.1079, 0.5889], ["Y", 0.6549, 0.8179, 0.6844], ["O", 0.5943, 0.4465, 0.6055], ["O", 0.9424, 0.9615, 0.4499], ["Y", 0.453, 0.3721, 0.6545], ["O", 0.8986, 0.5776, 0.524], ["N", 0.8214, 0.564, 0.8691], ["O", 0.744, 0.7988, 0.7886], ["O", 0.8813, 0.3762, 0.9841], ["Y", 0.1622, 0.8925, 0.5826], ["Y", 0.9949, 0.7115, 0.4853], ["Y", 0.5387, 0.2797, 0.9049], ["O", 0.2046, 0.5018, 0.7876], ["Y", 0.4363, 0.5796, 0.7414], ["O", 0.7022, 0.2095, 0.4541], ["Y", 0.9871, 0.3462, 0.6629], ["Y", 0.4521, 0.0314, 0.5259], ["N", 0.5122, 0.0414, 0.4625], ["Y", 0.198, 0.3296, 0.7487], ["O", 0.6568, 0.9907, 0.5383], ["O", 0.152, 0.7167, 0.6158], ["O", 0.1016, 0.8945, 0.7233], ["O", 0.6191, 0.6148, 0.7097], ["N", 0.3842, 0.3909, 0.719]]}, "structure_after_r2scan": {"lattice_angstrom": [[10.88, 0.0, 0.0], [0.0, 10.88, 0.0], [0.0, 0.0, 32.74]], "sites_fractional": [["Si", 0.0078, 0.0224, 0.4093], ["Si", 0.2233, 0.2264, 0.4137], ["Si", 0.9812, 0.4732, 0.4189], ["Si", 0.2593, 0.7682, 0.4168], ["Si", 0.4676, 0.9768, 0.4202], ["Si", 0.7704, 0.2875, 0.4173], ["Si", 0.5125, 0.527, 0.4199], ["Si", 0.739, 0.7277, 0.4147], ["Si", 0.118, 0.3714, 0.374], ["Si", 0.3717, 0.1188, 0.3744], ["Si", 0.1223, 0.8761, 0.3733], ["Si", 0.3715, 0.6287, 0.3759], ["Si", 0.6193, 0.3821, 0.3754], ["Si", 0.8681, 0.1401, 0.3732], ["Si", 0.6218, 0.8778, 0.3786], ["Si", 0.8825, 0.6221, 0.3749], ["Si", 0.9991, 0.2507, 0.3305], ["Si", 0.2483, 0.9989, 0.3314], ["Si", 0.9999, 0.7494, 0.3321], ["Si", 0.2493, 0.4993, 0.3339], ["Si", 0.4989, 0.2493, 0.3337], ["Si", 0.7469, 0.0006, 0.3343], ["Si", 0.5014, 0.7509, 0.3337], ["Si", 0.7508, 0.5003, 0.3329], ["Si", 0.125, 0.125, 0.2908], ["Si", 0.375, 0.375, 0.2908], ["Si", 0.125, 0.625, 0.2908], ["Si", 0.375, 0.875, 0.2908], ["Si", 0.625, 0.125, 0.2908], ["Si", 0.875, 0.375, 0.2908], ["Si", 0.625, 0.625, 0.2908], ["Si", 0.875, 0.875, 0.2908], ["Si", 0.0, 0.0, 0.2492], ["Si", 0.25, 0.25, 0.2492], ["Si", 0.0, 0.5, 0.2492], ["Si", 0.25, 0.75, 0.2492], ["Si", 0.5, 0.0, 0.2492], ["Si", 0.75, 0.25, 0.2492], ["Si", 0.5, 0.5, 0.2492], ["Si", 0.75, 0.75, 0.2492], ["Si", 0.125, 0.375, 0.2077], ["Si", 0.375, 0.125, 0.2077], ["Si", 0.125, 0.875, 0.2077], ["Si", 0.375, 0.625, 0.2077], ["Si", 0.625, 0.375, 0.2077], ["Si", 0.875, 0.125, 0.2077], ["Si", 0.625, 0.875, 0.2077], ["Si", 0.875, 0.625, 0.2077], ["Si", 0.0, 0.25, 0.1662], ["Si", 0.25, 0.0, 0.1662], ["Si", 0.0, 0.75, 0.1662], ["Si", 0.25, 0.5, 0.1662], ["Si", 0.5, 0.25, 0.1662], ["Si", 0.75, 0.0, 0.1662], ["Si", 0.5, 0.75, 0.1662], ["Si", 0.75, 0.5, 0.1662], ["Si", 0.125, 0.125, 0.1246], ["Si", 0.375, 0.375, 0.1246], ["Si", 0.125, 0.625, 0.1246], ["Si", 0.375, 0.875, 0.1246], ["Si", 0.625, 0.125, 0.1246], ["Si", 0.875, 0.375, 0.1246], ["Si", 0.625, 0.625, 0.1246], ["Si", 0.875, 0.875, 0.1246], ["Si", 0.0018, 0.002, 0.0824], ["Si", 0.2484, 0.247, 0.0842], ["Si", 0.0009, 0.5002, 0.0811], ["Si", 0.2527, 0.7463, 0.0826], ["Si", 0.5075, 0.9959, 0.0833], ["Si", 0.7491, 0.2488, 0.0833], ["Si", 0.5004, 0.5033, 0.0817], ["Si", 0.7535, 0.746, 0.0812], ["Si", 0.1226, 0.3643, 0.0408], ["Si", 0.3772, 0.122, 0.0453], ["Si", 0.1349, 0.8787, 0.0426], ["Si", 0.3744, 0.6247, 0.0371], ["Si", 0.6261, 0.3744, 0.0415], ["Si", 0.8671, 0.1207, 0.0407], ["Si", 0.6341, 0.8757, 0.0393], ["Si", 0.8831, 0.6289, 0.0363], ["Si", 0.9725, 0.258, 0.999], ["Si", 0.2786, 0.9877, 0.0004], ["Si", 0.9975, 0.7853, 0.998], ["Si", 0.271, 0.4636, 0.0007], ["Si", 0.4815, 0.2588, 0.004], ["Si", 0.7803, 0.9771, 0.994], ["Si", 0.4846, 0.7774, 0.9988], ["Si", 0.7705, 0.4762, 0.9998], ["Y", 0.7918, 0.5339, 0.7198], ["O", 0.234, 0.6243, 0.8672], ["O", 0.8053, 0.3384, 0.6988], ["Y", 0.8587, 0.7643, 0.8432], ["O", 0.7852, 0.2219, 0.6146], ["O", 0.8367, 0.4591, 0.7809], ["N", 0.959, 0.532, 0.623], ["O", 0.2814, 0.2904, 0.4544], ["O", 0.6497, 0.2734, 0.7845], ["Y", 0.771, 0.0542, 0.4869], ["O", 0.145, 0.1283, 0.8819], ["O", 0.2641, 0.9466, 0.64], ["Y", 0.049, 0.975, 0.9294], ["Y", 0.3385, 0.1245, 0.8415], ["Y", 0.2571, 0.4976, 0.4846], ["Y", 0.7242, 0.1283, 0.6711], ["O", 0.3345, 0.2751, 0.7987], ["N", 0.9309, 0.1542, 0.5198], ["O", 0.3338, 0.5368, 0.6245], ["Y", 0.5489, 0.846, 0.811], ["Y", 0.1212, 0.0607, 0.6771], ["Y", 0.558, 0.954, 0.9232], ["Y", 0.2415, 0.2309, 0.5761], ["N", 0.5189, 0.0905, 0.8752], ["O", 0.4534, 0.8651, 0.6966], ["O", 0.5034, 0.5256, 0.7989], ["Y", 0.9441, 0.3714, 0.5106], ["O", 0.0398, 0.289, 0.8002], ["O", 0.0438, 0.4617, 0.7171], ["O", 0.7187, 0.5046, 0.9534], ["O", 0.995, 0.9441, 0.6208], ["O", 0.1419, 0.3892, 0.5371], ["N", 0.4216, 0.2285, 0.6103], ["Y", 0.093, 0.6441, 0.7382], ["O", 0.2208, 0.0471, 0.9594], ["O", 0.4932, 0.232, 0.524], ["N", 0.8618, 0.0696, 0.7938], ["Y", 0.1124, 0.6039, 0.9158], ["O", 0.7469, 0.4008, 0.5362], ["Y", 0.8842, 0.2561, 0.7588], ["O", 0.2864, 0.596, 0.5397], ["N", 0.0843, 0.2099, 0.6213], ["O", 0.0812, 0.7552, 0.957], ["O", 0.3912, 0.8934, 0.9838], ["O", 0.8001, 0.7411, 0.4608], ["O", 0.0472, 0.8648, 0.526], ["O", 0.7229, 0.2906, 0.8704], ["Y", 0.1521, 0.5392, 0.5898], ["O", 0.5299, 0.1929, 0.9631], ["Y", 0.3267, 0.7515, 0.6519], ["Y", 0.6319, 0.6281, 0.9068], ["O", 0.2696, 0.6989, 0.7136], ["Y", 0.4345, 0.0593, 0.6549], ["N", 0.0219, 0.8852, 0.8682], ["Y", 0.4722, 0.2288, 0.7488], ["N", 0.6205, 0.9808, 0.6368], ["O", 0.0335, 0.2071, 0.7134], ["O", 0.2157, 0.9866, 0.8068], ["Y", 0.0427, 0.0751, 0.8275], ["O", 0.0446, 0.4203, 0.8908], ["O", 0.6406, 0.6588, 0.5459], ["N", 0.4779, 0.4792, 0.4678], ["Y", 0.175, 0.7879, 0.8302], ["Y", 0.8931, 0.8939, 0.7525], ["O", 0.3757, 0.3593, 0.9874], ["O", 0.3614, 0.8712, 0.4313], ["Y", 0.7044, 0.5629, 0.4933], ["O", 0.3714, 0.7762, 0.7913], ["Y", 0.0078, 0.4867, 0.8202], ["Y", 0.0917, 0.0442, 0.4974], ["Y", 0.6171, 0.2746, 0.576], ["Y", 0.3478, 0.4656, 0.8368], ["Y", 0.6449, 0.8515, 0.5852], ["N", 0.8638, 0.3918, 0.4407], ["N", 0.9056, 0.897, 0.9798], ["O", 0.1952, 0.7054, 0.4565], ["O", 0.5509, 0.2027, 0.688], ["O", 0.2064, 0.4834, 0.9561], ["N", 0.2464, 0.0522, 0.5425], ["Y", 0.6772, 0.1221, 0.8242], ["Y", 0.3009, 0.9131, 0.7436], ["O", 0.0079, 0.2015, 0.9541], ["O", 0.7807, 0.9608, 0.7047], ["O", 0.3045, 0.1, 0.7132], ["O", 0.5065, 0.0357, 0.7894], ["O", 0.0569, 0.5106, 0.4612], ["Y", 0.8487, 0.3977, 0.9089], ["Y", 0.1777, 0.2784, 0.922], ["O", 0.5435, 0.7447, 0.9544], ["O", 0.7607, 0.7333, 0.6247], ["O", 0.7169, 0.021, 0.9517], ["O", 0.5348, 0.4776, 0.8787], ["Y", 0.7809, 0.548, 0.5875], ["N", 0.0108, 0.7008, 0.8002], ["Y", 0.4955, 0.2625, 0.4606], ["O", 0.6313, 0.6244, 0.4276], ["Y", 0.673, 0.4456, 0.8228], ["O", 0.4613, 0.7721, 0.5993], ["O", 0.3399, 0.3038, 0.8833], ["O", 0.9052, 0.7025, 0.7084], ["Y", 0.4603, 0.5926, 0.5724], ["O", 0.1199, 0.1176, 0.4297], ["O", 0.6248, 0.8128, 0.8742], ["Y", 0.9545, 0.7408, 0.6442], ["Y", 0.931, 0.116, 0.5887], ["Y", 0.6474, 0.824, 0.6836], ["O", 0.593, 0.456, 0.6057], ["O", 0.9447, 0.9657, 0.451], ["Y", 0.4511, 0.382, 0.6547], ["O", 0.8991, 0.5864, 0.5244], ["N", 0.8145, 0.566, 0.8694], ["O", 0.7353, 0.8077, 0.7898], ["O", 0.8787, 0.3739, 0.9842], ["Y", 0.1602, 0.9002, 0.583], ["Y", 0.9951, 0.7199, 0.4851], ["Y", 0.5327, 0.2785, 0.9043], ["O", 0.1966, 0.5073, 0.7873], ["Y", 0.4283, 0.5871, 0.7414], ["O", 0.7018, 0.2174, 0.4554], ["Y", 0.9782, 0.3528, 0.6622], ["Y", 0.4534, 0.0397, 0.5264], ["N", 0.5105, 0.0465, 0.4632], ["Y", 0.1907, 0.3356, 0.7481], ["O", 0.6608, 0.0004, 0.5392], ["O", 0.1487, 0.7246, 0.6159], ["O", 0.0936, 0.9036, 0.7238], ["O", 0.6111, 0.6208, 0.7096], ["N", 0.3771, 0.3984, 0.719]]}, "definitions": "The barrier for holes is the channel's valence edge less the insulator's, and that for electrons is the insulator's conduction edge less the channel's. By our own rule, the glass's valence edge passes over one filled level for every 20 anions, which in oxides usually puts it 0.2 to 0.7 eV under the highest, and with nitrogen can put it further. Its conduction edge passes over up to as many empty levels that are spread over fewer than ten atoms.", "run_times": ["r²SCAN and HSE06 on the channel's crystal in our DFT code (8 atoms): 26 s on 16 vCPUs (Intel Xeon).", "melt, quench and vibrations of the glass with PET-MAD, 6 runs (97 atoms): 2,168 to 2,797 s each on 4 vCPUs (AMD EPYC).", "r²SCAN relaxation of the glass in our DFT code, 6 runs (97 atoms): 116 to 589 s each on 16 vCPUs (AMD EPYC, Intel Xeon).", "levels of the glass in our DFT code, once with HSE06 and twice with dielectric-dependent PBE0, 6 runs (97 atoms): 223 to 347 s each on 16 vCPUs (AMD EPYC).", "melt and quench of the insulator on the channel with PET-MAD, 10 runs (216 atoms): 533 to 1,478 s each on 16 vCPUs (AMD EPYC, Intel Xeon).", "r²SCAN relaxation of the stack in our DFT code, 10 runs (216 atoms): 101 to 338 s each on 16 vCPUs (AMD EPYC, Intel Xeon)."]}